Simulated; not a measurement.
{"kind": "a ferroelectric domain wall's energy and its barrier to moving", "material": "ZnO", "phase": "wurtzite (P6₃mc), whose non-polar parent has flat hexagonal layers. That phase is assumed, and needn't be the stable one, nor switch in practice", "condition": "a bulk crystal strained across its polar axis, by +5% in both directions, with c relaxed, as in a film", "wall": "180° wall on (10-10), the zigzag inversion boundary IDB*", "method": "Plane-wave PAW DFT at 0 K, with no applied field and no zero-point energy, in our DFT code, whose builds are named with the runs below. The main method is r²SCAN+rVV10, on whose forces the structures were relaxed. The periodic cell has 36 sites and two walls, and is 26 Å long. Its first two vectors are the single domain's, and its third was free, under that domain's own stress, so that the energies are enthalpies. The two domains were joined at a plane and relaxed, from 3 starts. The learned potential PET-MAD then relaxed 15 shaken or shifted copies of one wall, and DFT tried 1 of the other forms that it found. The step is a climbing elastic band of 7 images, on which one wall moves by 2.93 Å to its next like place, everywhere at once. PET-MAD relaxed 4 starting paths, and DFT 1 of them, with steps that the potential proposed. All that was done again in r²SCAN and PBEsol, each from its own relaxed crystal. The values in LDA and HSE06 are single points on the main method's structures, stretched to each one's own lattice, which tend to agree better than separate relaxations would. Our DFT code's energies are on a 4×6×1 k-mesh through Γ, where the relaxations had it shifted, at a cutoff of 540 eV (510 in HSE06). Its search for lower electronic states was on for each of those points, which were closed shells, without spin. A real wall moves far more easily, by small nuclei and with the help of heat.", "numerical_checks": "In a few early wurtzites and PbTiO₃, VASP's wall energies and barriers on the same structures lay within 3% of these. In 19 walls a search three times as wide changed no energy by over 0.1%, and lowered no barrier by over 3.4 mJ/m² (7%). In short cells of 17 wurtzites and PbTiO₃ the RPA's wall energies lay 3 to 14% over r²SCAN's, and its barriers within 9%. In AgI, CuI and CuBr its energies were 25 to 290% higher, and its barriers up to 41%. In nine fluorites its energies lay within 3%, but for the Pbca wall's, which were about 10 mJ/m² (35 to 71%) lower, and its barriers were up to 54% higher. In longer cells GaN's values moved by under 1%, and the energy and barrier of PbTiO₃'s 90° wall by 1.5 and 11%.", "series": ["The 180° wall on (10-10), the zigzag inversion boundary IDB*, in bulk ZnO that is strained across its polar axis, changing the biaxial strain"], "lab_check": "No measured barrier or binding energy was found, nor any directly measured wall energy, so those are unchecked. The main method met five of six marks on walls' structure and gap, which were set beforehand. At GaN's (10-10) wall one domain's Ga layers lie 7.5 pm along c from the other's N layers, against a measured 8 ± 1 (7% less), and the wall expands by 4.7 pm, against 0 ± 4, which is the miss (1.7% of the planes' spacing; Labat et al., doi:10.1021/acsnano.5b03857). That plane is lower than (11-20), as is seen. The gap there is unchanged within 0.4%, where luminescence suggests a fall of 0.55% (arXiv:1607.04036). That met its mark only barely, so small changes of a gap shouldn't be trusted. In GaN with 31% Sc, the steps between facing columns are 2% larger for the metals, and 15% smaller for N, than those imaged in a film that its authors modelled at that share (arXiv:2312.08645).", "wall_energy_mJ_per_m2": {"r²SCAN+rVV10": 113.7, "r²SCAN": 109.1, "PBEsol": 107.3, "LDA": 121.9, "HSE06": 104.0}, "barrier_to_one_step_mJ_per_m2": {"r²SCAN+rVV10": 84.3, "r²SCAN": 92.0, "PBEsol": 94.5, "LDA": 99.1, "HSE06": 99.2}, "agreement": "The methods agree on the sign of the wall's energy, and span 15% of the largest value. The methods agree on the sign of the barrier, and span 15% of the largest value.", "frame": "The wall lies in the xy plane, with the domain A above it and B below, and a step moves it upwards, so that B grows. From the non-polar parent, A's cations are shifted against its anions towards +x, and B's towards −x, and at a 90° wall both towards +z as well. A row is a line of atoms along x.", "in_r²SCAN+rVV10": {"single_domain": {"lattice_Å": {"a": 3.387, "c": 4.867}, "tensile_stress_GPa": {"a": 9.1, "c": 0.0}, "change_of_polarisation_as_the_wall_passes_by_Berry_phases_µC_per_cm2": 122.4}, "expansion_across_the_wall_pm": 4, "offset_of_A's_cation_lattice_from_B's_along_x_and_y_pm": [49, 0], "rows_across_the_wall": {"columns": "element, height above the wall (Å), shift along x (Å) from the middle of its three anions in the basal plane and the two along c", "rows": ["Zn -4.9 -0.426", "Zn -3.9 -0.427", "Zn -2.0 -0.407", "Zn -1.0 -0.310", "Zn 1.0 0.310", "Zn 2.0 0.407", "Zn 3.9 0.427", "Zn 4.9 0.426", "Zn 6.8 0.426"]}, "bonds_and_charges": {"about": "An ion's neighbours are the counter-ions within 1.27 times the mean of its three shortest bonds.", "in_a_domain": {"Zn": {"ions_by_number_of_neighbours": {"4": 2}, "shortest_mean_longest_bond_Å": [2.001, 2.003, 2.007], "least_and_most_Bader_charge": [1.29, 1.29]}, "O": {"least_and_most_Bader_charge": [-1.29, -1.29]}}, "within_2.9_Å_of_the_wall": {"Zn": {"ions_by_number_of_neighbours": {"4": 4}, "shortest_mean_longest_bond_Å": [1.99, 2.008, 2.069], "least_and_most_Bader_charge": [1.29, 1.29]}, "O": {"least_and_most_Bader_charge": [-1.3, -1.29]}}, "the_same_at_the_top_of_the_step": {"Zn": {"ions_by_number_of_neighbours": {"4": 4}, "shortest_mean_longest_bond_Å": [1.976, 2.021, 2.289], "least_and_most_Bader_charge": [1.29, 1.3]}, "O": {"least_and_most_Bader_charge": [-1.3, -1.29]}}}, "step": {"wall's_area_in_the_cell_Å2": 16.5, "images'_energies_meV": [0, 33, 74, 87, 87, 87, 72, 32, 0], "share_of_the_step's_dipole_by_formal_charges": [0.0, 0.14, 0.27, 0.39, 0.52, 0.59, 0.73, 0.86, 1.0], "furthest_move": "Zn, by 0.43 Å", "order": "The cell's 2 moving rows go partly out of step.", "field_that_would_tilt_every_image_below_the_start_to_first_order_MV_per_cm": 7.3}}, "in_r²SCAN": {"lattice_Å": {"a": 3.398, "c": 4.9}, "tensile_stress_GPa": {"a": 9.3, "c": 0.0}, "change_of_polarisation_as_the_wall_passes_by_Berry_phases_µC_per_cm2": 125.0}, "in_PBEsol": {"lattice_Å": {"a": 3.391, "c": 4.91}, "tensile_stress_GPa": {"a": 9.2, "c": 0.0}, "change_of_polarisation_as_the_wall_passes_by_Berry_phases_µC_per_cm2": 127.5}, "band_edges": {"about": "On the k-mesh, with the potentials lined up in the middles of the domains.", "r²SCAN+rVV10": {"gap_of_a_single_domain_eV": 1.252, "gap_of_the_cell_with_walls_eV": 1.245, "shifts_of_its_valence_and_conduction_edges_eV": [0.01, 0.01]}, "HSE06": {"gap_of_a_single_domain_eV": 2.492, "gap_of_the_cell_with_walls_eV": 2.488, "shifts_of_its_valence_and_conduction_edges_eV": [0.01, 0.01]}}, "structure_in_r²SCAN+rVV10": {"about": "The atoms within 5.5 Å of the plane where the domains were joined, in Å.", "cell": [[4.867, 0.0, 0.0], [0.0, 3.387, 0.0], [0.001, 1.694, 26.478]], "atoms": ["Zn -0.247 1.694 -4.901", "O 2.612 1.694 -4.905", "Zn 2.185 0.000 -3.930", "O 0.178 0.000 -3.924", "Zn -0.239 0.000 -1.962", "O 2.611 0.000 -1.972", "Zn 2.223 1.694 -1.002", "O 0.154 1.694 -0.991", "Zn 0.199 1.694 1.015", "O 2.269 1.694 1.003", "Zn 2.662 3.388 1.975", "O -0.188 3.388 1.985", "Zn 0.239 3.388 3.942", "O 2.245 3.388 3.936", "Zn 2.670 1.694 4.913", "O -0.189 1.694 4.916"]}, "run_times": ["r²SCAN+rVV10 relaxation of the unit cell in our DFT code, with starts or steps proposed by the learned potential PET-MAD, and its Berry phases, 2 runs (4 atoms): 22 to 25 s each on 8 vCPUs (AMD EPYC).", "r²SCAN+rVV10 relaxations and elastic bands of a clean wall in our DFT code, with starts or steps proposed by the learned potential PET-MAD (36 atoms): 484 s on 8 vCPUs (AMD EPYC).", "r²SCAN+rVV10 single points in our DFT code, with a search for lower electronic states (36 atoms): 44 s on 8 vCPUs (AMD EPYC).", "LDA relaxation of the unit cell in our DFT code, with starts or steps proposed by the learned potential PET-MAD, and its Berry phases, 2 runs (4 atoms): 22 to 50 s each on 8 vCPUs (AMD EPYC).", "LDA single points in our DFT code, with a search for lower electronic states (36 atoms): 34 s on 8 vCPUs (AMD EPYC).", "HSE06 relaxation of the unit cell in our DFT code, with starts or steps proposed by the learned potential PET-MAD, 2 runs (4 atoms): 25 to 33 s each on 8 vCPUs (AMD EPYC).", "HSE06 single points in our DFT code, with a search for lower electronic states (36 atoms): 19 s on one H200.", "r²SCAN relaxation of the unit cell in our DFT code, with starts or steps proposed by the learned potential PET-MAD, and its Berry phases, 2 runs (4 atoms): 23 s each on 8 vCPUs (AMD EPYC).", "r²SCAN relaxations and elastic bands of a clean wall in our DFT code, with starts or steps proposed by the learned potential PET-MAD (36 atoms): 263 s on 8 vCPUs (AMD EPYC).", "r²SCAN single points in our DFT code, with a search for lower electronic states (36 atoms): 33 s on 8 vCPUs (AMD EPYC).", "PBEsol relaxation of the unit cell in our DFT code, with starts or steps proposed by the learned potential PET-MAD, and its Berry phases, 2 runs (4 atoms): 19 to 27 s each on 8 vCPUs (AMD EPYC).", "PBEsol relaxations and elastic bands of a clean wall in our DFT code, with starts or steps proposed by the learned potential PET-MAD (36 atoms): 258 s on 8 vCPUs (AMD EPYC).", "PBEsol elastic band in our DFT code, repeated with more images, with starts or steps proposed by the learned potential PET-MAD (36 atoms): 194 s on 16 vCPUs (AMD EPYC).", "PBEsol single points in our DFT code, with a search for lower electronic states (36 atoms): 22 s on 16 vCPUs (AMD EPYC)."]}